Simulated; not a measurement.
{"formula": "YbS", "space_group": "Fm-3m", "property": "the optical frequencies, with the atoms that move in each", "method": {"name": "lattice dynamics at Γ, starting from the crystal as relaxed in revTPSS", "program": "VASP 6.6.1", "run_in": "revTPSS", "as_run": ["VASP calculated the vibrations at Γ from displacements in revTPSS, for the relaxed crystal."], "in_general": "The harmonic frequencies at the zone centre of the primitive cell are calculated in the ground state's own method and magnetic order, for a metal or an insulator. They leave out the longitudinal shift, anharmonicity and the rest of the zone, so they can't show that a crystal is stable. Against 15 or more crystals' measurements, r²SCAN's and HSE06's highest frequency was typically 2 or 3% off, more if soft. Our DFT code gives the force constants, or VASP the forces on displaced atoms, from which our own scripts take them. The scripts impose the crystal's symmetry and the acoustic sum rule, and find the modes."}, "notes": ["VASP calculated the vibrations at Γ from displacements in revTPSS, for the relaxed crystal."], "structure": {"cell": {"a": 5.503}, "sites": [["Yb", "4a", 0, 0, 0], ["S", "4b", 0.5, 0.5, 0.5]], "relaxed_in": "revTPSS", "starting_structure": "a measured one from the Crystallography Open Database"}, "values": {"lowest_optical_vibration_at_Γ_in_cm⁻¹": 245, "highest_vibration_at_Γ_without_the_longitudinal_shift_in_cm⁻¹": 245}, "notes_on_the_results": {"notes": ["Optical vibrations at Γ in cm⁻¹: 245 (×3). Its kinetic energy is 84% S and 16% Yb.", "Each element's frequency in cm⁻¹, if one of its atoms moved in every primitive cell, all in step, with the other atoms held, as a root mean square over sites and directions: Yb 97 and S 225. That leaves out the forces between an atom and its own copies, the nearest 3.9 Å away, so an atom that moved alone could be far faster. The root mean square of all the frequencies at Γ, with the three acoustic ones as zero, is 173 cm⁻¹."]}, "run_times": {"this_calculation": ["VASP, revTPSS forces in one displaced cell for Γ phonons, 2 runs (2 atoms, 17×17×17 k-mesh): 2.1 to 2.5 min each on 16 vCPUs (Intel Xeon)."]}}